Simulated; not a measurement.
{"formula": "BaAlSn3", "space_group": "Cmcm", "property": "Bader charges", "method": {"name": "r²SCAN, with Bader's analysis of the density", "program": "our DFT code", "known_error": "In our tests on over 100 crystals, our DFT code's and VASP's mean charges of an element differed by 0.01 e in the median, and by about 0.3 e at most, in perchlorates, where our DFT code's match a calculation with all the electrons."}, "notes": ["Sites are numbered by element in the order of the structure's list, and are given only where an element's atoms differ by 0.05 e or more.", "A Bader charge is not an oxidation state: in a salt it's usually smaller, and in an alloy it also counts how the atoms share the space.", "Our own script averages the atoms' charges, and gives any maximum of the density on a bond between two like atoms of a non-metal or metalloid to those atoms.", "Electrons between the atoms, as in an electride, count as an atom's unless the density has a maximum there.", "The values leave out spin–orbit coupling.", "The remaining notes are on the crystal's structure and ground state.", "r²SCAN puts grey tin, the reference for Sn, about 0.1 eV per atom too far below white tin, the metal (against the real difference in Mehl et al., arXiv:2010.07168). So a metal's formation energy can be about 0.1 eV too high for each Sn atom, as our fit to measured intermetallics also finds, with a wide scatter. That changes its energy above the hull only where elemental Sn is a competing phase."], "structure": {"cell": {"a": 7.556, "b": 10.505, "c": 7.506}, "sites": [["Ba", "4c", 0, 0.2358, 0.25], ["Al", "4c", 0, 0.6177, 0.25], ["Sn", "4c", 0, 0.8797, 0.25], ["Sn", "8e", 0.2724, 0, 0]], "relaxed_in": "r²SCAN", "starting_structure": "a calculated one from the Alexandria database"}, "values": {"mean_charges_e": {"Ba": 1.3, "Al": 0.93, "Sn": -0.74}, "charges_of_unlike_sites_e": {"Sn1": -0.66, "Sn2": -0.78}, "mean_basin_volumes_Å3": {"Ba": 29.3, "Al": 15.8, "Sn": 34.6}}, "ground_state": {"method": "r²SCAN", "program": "our DFT code", "energy_above_hull_meV_per_atom": 42, "magnetic_order": "none"}, "run_times": {"this_property": ["Our DFT code, r²SCAN single point with Bader charges (10 atoms, 300 k-points): 35 s on 4 vCPUs (AMD EPYC)."]}}